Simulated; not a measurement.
{"formula": "Tl2CaO4", "space_group": "Cmcm", "property": "band gap under pressure", "method": {"name": "r²SCAN, from cells of slightly less and more volume with the shape and atoms relaxed, at 0 K", "program": "dft", "known_error": "In our tests of r²SCAN on nine mostly stiff crystals without moments, the gap's dE/d ln V was on average 1.0 eV from the measured one and its dE/dP 7 meV per GPa, though a soft crystal's error per GPa can be many times that."}, "notes": ["The slopes leave out spin–orbit coupling, which can change them."], "caution": "The crystal's structure or ground state is in some doubt; see the notes after the results.", "structure": {"cell": {"a": 3.335, "b": 11.074, "c": 10.51}, "sites": [["Tl", "8f", 0, 0.3655, 0.072], ["Ca", "4c", 0, 0.1089, 0.25], ["O", "4a", 0, 0, 0], ["O", "4c", 0, 0.4619, 0.25], ["O", "8f", 0, 0.2804, 0.617]], "relaxed_in": "r²SCAN", "starting_structure": "a measured one from the Crystallography Open Database"}, "values": {"gap_slope_with_pressure_meV_per_GPa": 20.2, "gap_slope_with_log_volume_eV": -2.59, "least_direct_gap_slope_with_log_volume_eV": -2.82, "hydrostatic_bulk_modulus_GPa": 128}, "ground_state": {"method": "r²SCAN", "program": "dft", "energy_above_hull_meV_per_atom": 0, "band_gap_eV": 0.37, "band_gap_with_spin_orbit_eV": 0.36, "magnetic_order": "none"}, "notes_on_the_results": {"notes": ["With 1% less and more volume (steps of 0.01 in ln V), and the shape and atoms relaxed, the pressure changes by +1.31 and −1.25 GPa, which is a bulk modulus of 128 GPa. Each 1% of volume changes a by 0.38%, b by 0.31% and c by 0.32%.", "The r²SCAN gap changes by +26 meV when squeezed and by −26 meV when stretched, so dE/d ln V is −2.59 eV and dE/dP is 20.2 meV per GPa.", "The least direct gap changes by +28 meV when squeezed and by −28 meV when stretched, so its dE/d ln V is −2.82 eV and its dE/dP is 22.0 meV per GPa.", "The remaining notes are on the crystal's structure and ground state.", "In r²SCAN, a gap as narrow as this crystal's is often half the real one, or less."]}, "run_times": {"this_property": ["r²SCAN relaxation in a fixed cell, 6 runs (14 atoms, 192 k-points): from 8 s (1 step) to 16 s (4 steps) on 16 vCPUs (AMD EPYC), summing to 75 s.", "r²SCAN single point with band energies, 3 runs (14 atoms, bands at 28 k-points): from 19 s (108 k-points) to 21 s (180 k-points) on 4 vCPUs (AMD EPYC), summing to 59 s.", "Together these used 24 vCPU-minutes."]}}